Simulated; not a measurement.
{"formula": "NaCrP2S7", "space_group": "C2", "property": "electric field gradients and quadrupole couplings", "method": {"name": "r²SCAN", "program": "dft", "known_error": "In our tests on 74 crystals, none a known magnet or with a U, 83 quadrupole couplings lay typically 10% from the measured ones, but small ones can be far off, and in four salts with nearly degenerate d orbitals Fe's Mössbauer splittings were mostly 1.6 to 3 times too large."}, "notes": ["The gradients are for atoms at rest. Vzz is the tensor's principal value of largest size. A coupling is the size of eQVzz/h, for the isotope's tabulated quadrupole moment Q (Stone, IAEA, INDC(NDS)-0833, 2021). A site's number counts its element's sites in the structure's order.", "The gradients are those of the magnetic state, whose order, uneven filling of the orbitals or slight distortion can give a site a gradient or an asymmetry that the structure's symmetry forbids. Where it makes a site's atoms differ, the largest is given. An NQR line leaves out the hyperfine field of that order, which would split it.", "The remaining notes are on the crystal's structure and ground state.", "r²SCAN can choose the wrong magnetic order, or give one to a crystal that really has none."], "caution": "The crystal's structure or ground state is in some doubt; see the notes after the results.", "values": {"sites": {"Na": {"Vzz_1e21_V_per_m2": -0.6, "asymmetry": 0.33, "Vzz_axis": "towards a neighbouring S", "isotope": "23Na", "quadrupole_coupling_size_MHz": 1.51, "highest_NQR_line_MHz": 0.771}, "Cr": {"Vzz_1e21_V_per_m2": -1.26, "asymmetry": 0.0, "isotope": "53Cr", "quadrupole_coupling_size_MHz": 4.56, "highest_NQR_line_MHz": 2.28}, "P": {"Vzz_1e21_V_per_m2": 2.75, "asymmetry": 0.36}, "S1": {"Vzz_1e21_V_per_m2": -20.6, "asymmetry": 0.64, "isotope": "33S", "quadrupole_coupling_size_MHz": 34.5, "highest_NQR_line_MHz": 18.4}, "S2": {"Vzz_1e21_V_per_m2": 18.3, "asymmetry": 0.47, "isotope": "33S", "quadrupole_coupling_size_MHz": 30.8, "highest_NQR_line_MHz": 16.0}, "S3": {"Vzz_1e21_V_per_m2": 16.8, "asymmetry": 0.45, "isotope": "33S", "quadrupole_coupling_size_MHz": 28.2, "highest_NQR_line_MHz": 14.6}, "S4": {"Vzz_1e21_V_per_m2": 17.4, "asymmetry": 0.65, "isotope": "33S", "quadrupole_coupling_size_MHz": 29.2, "highest_NQR_line_MHz": 15.6}}}, "structure": {"cell": {"a": 8.596, "b": 9.682, "c": 6.387, "beta": 101.34}, "sites": [["Na", "2a", 0, 0, 0], ["Cr", "2b", 0, 0.3029, 0.5], ["P", "4c", 0.205, 0.6506, 0.5763], ["S", "2b", 0, 0.7786, 0.5], ["S", "4c", 0.1641, 0.4746, 0.7254], ["S", "4c", 0.1483, 0.2754, 0.2194], ["S", "4c", 0.1896, 0.1351, 0.6797]], "relaxed_in": "r²SCAN", "starting_structure": "a calculated one from the Open Quantum Materials Database"}, "ground_state": {"method": "r²SCAN", "program": "dft", "energy_above_hull_meV_per_atom": 22, "magnetic_order": "antiferromagnetic"}, "notes_on_the_results": {"notes": ["The remaining notes are on the crystal's structure and ground state.", "The crystal's relaxation moved far from the starting structure.", "Without a U, the gap in r²SCAN of a compound with moments on an open d shell can be several times too narrow."]}, "run_times": {"this_property": ["r²SCAN single point with electric field gradients (22 atoms, 96 k-points, spin-polarised): 46 s on 16 vCPUs (Intel Xeon)."]}}